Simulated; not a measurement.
{"formula": "MnAu6Al", "space_group": "I4/mmm", "property": "magnetocrystalline anisotropy and orbital moments", "method": {"name": "r²SCAN with spin–orbit coupling, in the projected form, by second variation, summed by tetrahedra", "program": "dft", "known_error": "On 20 ferromagnetic metals in our tests, given their measured structures and orders, it had the measured easy direction for 16 and the anisotropy constant within a factor of two for 10, but another order can reverse its sign. r²SCAN has no unique form for spins that can tilt. On 60 random magnets with small cells, in the DFT code but with smearing, older PAW data and coarser k-meshes, the spin–orbit part in its multicollinear form, which we trust less, differed from the projected form's by a median of 21%, and had the other sign for 6. In the projected form, second variation came within 10% of self-consistent runs for 56 of the 58 of those that had both."}, "notes": ["With so heavy an element, second variation can be a third off a self-consistent result.", "The anisotropy is for 0 K, and includes the dipolar energy. We haven't tested the orbital moments against measurements.", "An element's sites are numbered as they come in the structure.", "The remaining notes are on the crystal's structure and ground state.", "r²SCAN can give a metal moments that are too large, or that the real one lacks, and can choose the wrong order."], "values": {"anisotropy_constant_MJ_per_m3": -2.61, "anisotropy_energy_meV_per_magnetic_atom": -2.2, "easy_plane_at_right_angles_to": "c", "direction_is_clear_of_the_k_point_error": true, "field_that_turns_it_out_of_the_plane_T": 18, "spin_magnetisation_T": 0.36, "orbital_moments_μB": {"spins along c": {"Mn": 0.016, "Au2": 0.008, "Al": -0.005}, "spins along a": {"Mn": -0.01, "Au2": 0.011, "Al": -0.001}}}, "structure": {"cell": {"a": 4.577, "c": 12.843}, "sites": [["Mn", "2a", 0, 0, 0], ["Au", "4e", 0, 0, 0.2495], ["Au", "8g", 0, 0.5, 0.1146], ["Al", "2b", 0, 0, 0.5]], "relaxed_in": "r²SCAN", "starting_structure": "a calculated one from the Alexandria database"}, "ground_state": {"method": "r²SCAN", "program": "dft", "energy_above_hull_meV_per_atom": 28, "magnetic_order": "ferromagnetic"}, "notes_on_the_results": {"notes": ["Spin–orbit coupling is added to the collinear state by second variation. In r²SCAN the spin moments within atomic spheres are Mn 4.12 μB.", "The spins lie in the plane at right angles to c. Along c they cost 2.19 meV per magnetic atom more, so K = −2.61 MJ/m³, to within about 0.06 from the k-points and how they are summed.", "In meV per magnetic atom, the energy along a less that along c is made of −2.20 from spin–orbit coupling in second variation with smearing, +0.03 from removing the smearing and −0.02 from the dipolar fields between the atoms (without a sample's shape). Half the change in each element's spin–orbit energy is Mn +0.26, Au −2.35, Al +0.00. That splits what two elements cause together equally between them, and would add up to the first part if second order were exact.", "Orbital moments are means over a site's atoms, projected on orthogonalised (Löwdin) atomic orbitals, in second variation, and positive where parallel to the atom's spin.", "As a magnet it has no easy axis, and so no magnetic hardness.", "The dipolar part is summed over the spin density of the run without spin–orbit coupling. It leaves out each atom's field on itself, taking an atom to be all the points that lie nearest to it.", "In its projected form, r²SCAN sees the spin density only along the direction that is being tested, so a tilt of the spins away from that direction has no exchange field.", "The finest k-mesh has 6,912 points. The directions' energies are summed on it by tetrahedra, which have no smearing but converge more slowly with the k-mesh. The density, the spin and orbital moments and the elements' shares have a Gaussian smearing of 0.1 eV. The PAW data and the cutoff, of 528 eV, are the defaults of the DFT code.", "The remaining notes are on the crystal's structure and ground state.", "The crystal's relaxation began in space group Fmmm with 8 atoms in the primitive cell, and ended within 0.03 Å of the higher symmetry of space group I4/mmm."]}, "run_times": {"this_property": ["r²SCAN single point (8 atoms, 256 k-points, spin-polarised): 21 s on 4 vCPUs (Intel Xeon).", "NumPy and SciPy, dipolar sum over the spin density: 4 s on 4 vCPUs (Intel Xeon).", "r²SCAN single point with force-theorem magnetic anisotropy, continued from the converged state, 3 runs (8 atoms, 256 k-points, spin-polarised): from 73 s to 5.9 min (6,912-point k-mesh for the non-self-consistent bands) on 4 vCPUs (Intel Xeon), summing to 10 min.", "Together these used 42 vCPU-minutes."]}}